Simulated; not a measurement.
{"formula": "W2Co3Ir3", "space_group": "Pm", "property": "orbital make-up of the electronic states", "method": {"name": "r²SCAN, with Löwdin's projections of the states", "program": "our DFT code", "known_error": "In our tests on 61 crystals, our DFT code and VASP agreed within 0.05 eV on a centre and 1 point on a share nine times in ten, but another choice of orbitals often changes a share by 10 to 60% of itself, and typically moves a centre by 0.1 eV, or by 0.3 for an early metal's d and 0.7 for a metal's p."}, "notes": ["Our DFT code projects the states on free atoms' orbitals, made orthogonal by Löwdin's method, and our own script averages over energy, so counts and shares are approximate.", "A shell's centre is the mean energy of the middle 80% of its filled states, over all its element's atoms, and its marks are the means around their 10% and 90% points. Its count includes its share of the bonds, so a formally empty shell has one too.", "Energies are from the Fermi level, and states are counted down to −12 eV, or −17 for W 5d. A shell may have gaps between its marks, so its centre is a mean and needn't be a level. Weight in a distant band can pull a mark far out, and the centre too.", "Densities of states are of both spins, and are converged to about 5%, except beside narrow peaks and in dips. Those at the Fermi level are averaged over about 0.1 eV, so beside a steep edge they take in its tail.", "The rest of the states lies in shells that aren't named, such as most elements' outer s, or in no orbital, as between the atoms. Most metals' empty p shells aren't projected on, so their neighbours' counts and shares take in part of that weight.", "These states are calculated without spin–orbit coupling, which would split Ir 5d and W 5d.", "The remaining notes are on the crystal's structure and ground state.", "r²SCAN puts the magnetic metals Cr, Fe and Co too low in energy beside many of their compounds, so one that has been made can seem unstable, most of all where that element is among its competing phases.", "r²SCAN can give a metal moments that are too large, or that the real one lacks, and can choose the wrong order."], "caution": "The crystal's structure or ground state is in some doubt; see the notes after the results.", "structure": {"cell": {"a": 5.32, "b": 4.275, "c": 5.335, "beta": 119.46}, "sites": [["W", "1a", 0, 0, 0], ["W", "1b", 0.3229, 0.5, 0.6617], ["Co", "1a", 0.4804, 0, 0.9881], ["Co", "1a", 0.991, 0, 0.496], ["Co", "1b", 0.328, 0.5, 0.1523], ["Ir", "1a", 0.4844, 0, 0.4819], ["Ir", "1b", 0.82, 0.5, 0.1598], ["Ir", "1b", 0.8375, 0.5, 0.6591]], "relaxed_in": "r²SCAN", "starting_structure": "a calculated one from the Open Quantum Materials Database"}, "values": {"filled_shells": {"W 5d": {"electrons_per_atom": 4.9, "centre_eV": -3.7, "lower_mark_eV": -6.5, "upper_mark_eV": -1.1}, "Co 3d": {"electrons_per_atom": 7.8, "centre_eV": -2.44, "lower_mark_eV": -4.9, "upper_mark_eV": -0.8}, "Ir 5d": {"electrons_per_atom": 7.9, "centre_eV": -3.98, "lower_mark_eV": -6.4, "upper_mark_eV": -1.2}}, "states_at_the_fermi_level_per_eV_per_atom": 0.49, "mean_states_per_eV_per_atom_in_ranges_from_the_fermi_level": {"−1.5 to 0 eV": 0.98, "−0.3 to 0 eV": 0.41, "0 to 0.3 eV": 0.54, "0 to 1.5 eV": 0.8}, "shares_at_the_fermi_level_percent": {"Co 3d": 41, "Ir 5d": 30, "W 5d": 16, "the rest": 13}, "states_at_the_fermi_level_per_eV_per_atom_of_its_element": {"W 5d": 0.32, "Co 3d": 0.54, "Ir 5d": 0.4}}, "ground_state": {"method": "r²SCAN", "program": "our DFT code", "energy_above_hull_meV_per_atom": 50, "magnetic_order": "antiferromagnetic", "kind_of_order_is_decided_in_this_method": false}, "notes_on_the_results": {"notes": ["Within 1.5 eV of the Fermi level the density of states, per eV and atom and averaged over about 0.1 eV, is highest (1.47) at the lower end of that range. Within 1.5 eV of the Fermi level it is lowest (0.39) at −0.15 eV.", "The remaining notes are on the crystal's structure and ground state.", "The magnetic order is undecided, since the lowest states are too close to rank with confidence."]}, "run_times": {"this_property": ["Our DFT code, r²SCAN single point with density of states (16 atoms, 224 k-points, 1,260-point k-mesh for the density of states, spin-polarised): 3.1 min on 16 vCPUs (AMD EPYC)."]}}